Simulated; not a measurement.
{"formula": "Fr2RbHg2F7", "space_group": "I4/mmm", "property": "relaxed structure and formation energy", "method": {"name": "r²SCAN", "program": "dft", "known_error": "On oxides and halides in our tests, it missed measured formation enthalpies by 0.07 eV per atom and volumes by 1% on average."}, "notes": ["A learned potential took the relaxation's first steps, and DFT finished it. No distortion of lower symmetry was looked for, except any that an order of spins or orbitals brings, so the crystal may be unstable against one.", "The values with spin–orbit coupling rest on a further run, with no atom moved. All the others leave it out.", "The hull is built from a list of measured and predicted phases of these elements, in the same method. Most of those were relaxed by a learned potential and then loosely by DFT, which in a few left the potential's cell as it was.", "A label such as F1 counts that element's sites, in the structure's order.", "Our list of phases has no other structure of this formula, so none was compared.", "Nearly all the compounds of Fr from which the hull is built are copies of like elements' compounds, so a missing competing phase is likelier than usual.", "Francium has no stable isotope, so this crystal is radioactive.", "The gap of a halide in r²SCAN is typically 25 to 35% too narrow, by our tests.", "With spin–orbit coupling a gap in r²SCAN is usually too narrow, so it needn't be nearer the real one than the gap without."], "structure": {"cell": {"a": 4.611, "c": 23.809}, "sites": [["Fr", "4e", 0, 0, 0.1822], ["Rb", "2a", 0, 0, 0], ["Hg", "4e", 0, 0, 0.4054], ["F", "2b", 0, 0, 0.5], ["F", "4e", 0, 0, 0.3106], ["F", "8g", 0, 0.5, 0.0895]], "relaxed_in": "r²SCAN", "before_relaxation": {"source": "a guess, made by putting other elements into another crystal's structure, with its cell estimated from like compounds, by learned potentials and a fit to DFT's volumes", "space_group": "I4/mmm", "cell": {"a": 4.655, "c": 23.683}, "sites": [["Fr", "4e", 0, 0, 0.182], ["Rb", "2a", 0, 0, 0], ["Hg", "4e", 0, 0, 0.4035], ["F", "2b", 0, 0, 0.5], ["F", "4e", 0, 0, 0.3071], ["F", "8g", 0, 0.5, 0.0917]]}}, "values": {"formation_energy_eV_per_atom": -2.282, "energy_above_hull_meV_per_atom": 7, "band_gap_eV": 1.82, "gap_is_direct": false, "least_direct_gap_eV": 3.41, "density_g_per_cm3": 6.99, "volume_Å3_per_atom": 21.09, "magnetic_order": "none", "formation_energy_with_spin_orbit_eV_per_atom": -2.274, "band_gap_with_spin_orbit_eV": 1.71, "least_direct_gap_with_spin_orbit_eV": 3.27, "dimensions_of_bonding": 3, "is_polar": false, "nearest_neighbours_Å": {"Hg–F": 2.25, "Fr–F": 3.06, "Rb–F": 3.14}, "neighbours": {"Fr": "9 F (1 at 3.06, 4 at 3.19 and 4 at 3.26 Å)", "Rb": "12 F (8 at 3.14 and 4 at 3.26 Å) [RbF₁₂ cuboctahedron]", "Hg": "6 F (1 at 2.25, 1 at 2.26 and 4 at 2.31 Å) [HgF₆ octahedron]", "F1": "2 Hg at 2.25 Å (180° apart) and 4 Rb at 3.26 Å", "F2": "1 Hg at 2.26 Å and 5 Fr (1 at 3.06 and 4 at 3.26 Å)", "F3": "2 Hg at 2.31 Å (174° apart), 2 Rb at 3.14 Å and 2 Fr at 3.19 Å"}, "shortest_distances_of_other_pairs_Å": {"Fr–Hg": 3.87, "Rb–Hg": 3.96}, "lowest_mixture_of_other_formulas": [{"formula": "FrHgF3", "space_group": "Pm-3m", "share_of_atoms": 0.521, "formation_energy_eV_per_atom": -2.17, "structure_is_by_analogy": true}, {"formula": "Fr3Hg2F7", "space_group": "I4/mmm", "share_of_atoms": 0.25, "formation_energy_eV_per_atom": -2.283, "structure_is_by_analogy": true}, {"formula": "Rb4HgF6", "space_group": "R-3c", "share_of_atoms": 0.229, "formation_energy_eV_per_atom": -2.569, "structure_is_from": "Alexandria"}], "energy_above_that_mixture_meV_per_atom": 7}, "notes_on_the_results": {"notes": ["Through its 6 F, Hg shares corners with 5 Hg (Hg–F–Hg 174 to 180°). That count leaves out Fr and Rb.", "The formation energy is relative to bcc Fr (a calculated form, as the solid has never been made), bcc Rb, solid Hg and F₂ molecules.", "The relaxed crystal is itself among the listed phases, one built by analogy with a form of Cs₂RbHg₂F₇.", "No moments survive from a start with parallel spins.", "The band gap is indirect, from the zone-boundary point k = (0.5, 0.5, 0) to Γ. The least direct gap lies at a point near k = (0.18, 0, 0). Here k is in the reciprocal axes of the conventional cell."]}, "run_times": {"relaxation_and_ground_state": ["The learned potential PET-MAD, first guess at the structure, which DFT may not use (12 atoms): 14 s on 4 vCPUs (Intel Xeon).", "r²SCAN single point, 3 runs (12 atoms): from 4 s (25 k-points) to 26 s (144 k-points) on 4 vCPUs, summing to 47 s.", "r²SCAN relaxation (12 atoms, 49 k-points, 8 steps): 79 s on 4 vCPUs (Intel Xeon).", "r²SCAN single point with band energies, 6 runs (12 atoms, 49 k-points): from 8 s (bands at 14 k-points) to 27 s (bands at 49 k-points) on 4 vCPUs, summing to 81 s.", "r²SCAN+SOC single point with band energies, 2 runs (12 atoms, 25 k-points): 29 s (bands at 9 k-points) and 2.8 min (with a search for the band edges over many further k-points) on 16 vCPUs (Intel Xeon).", "Together these used 67 vCPU-minutes."]}}